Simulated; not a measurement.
{"formula": "CdC5ONH5Cl2", "space_group": "C2/c", "property": "effective masses", "method": {"name": "r²SCAN+rVV10 without spin–orbit coupling or phonons, as the bare bands' conductivity masses, averaged over each edge's carriers at 300 K", "program": "The DFT code and BoltzTraP2 26.3.1"}, "notes": ["A carrier's mass is the harmonic mean over directions.", "The distance to the next band is the least at one k-point, among the states within 0.1 eV of the edge.", "Coordinates of k are in the reciprocal axes of the conventional cell.", "The remaining notes are on the crystal's structure and ground state.", "The gap in r²SCAN+rVV10 is typically 20 to 30% too narrow, by our tests."], "caution": "Some of these results are doubtful; see the notes after them.", "structure": {"cell": {"a": 9.147, "b": 15.418, "c": 6.68, "beta": 127.26}, "sites": [["N", "4e", 0, 0.3679, 0.25], ["H", "4e", 0, 0.4339, 0.25], ["H", "8f", 0.0885, 0.2031, 0.6323], ["H", "8f", 0.0882, 0.3651, 0.6174], ["Cd", "4a", 0, 0, 0], ["C", "4e", 0, 0.1887, 0.25], ["C", "8f", 0.0478, 0.2367, 0.4633], ["C", "8f", 0.0486, 0.3252, 0.4585], ["O", "4e", 0, 0.105, 0.25], ["Cl", "8f", 0.2453, 0.0612, 0.9562]], "relaxed_in": "r²SCAN+rVV10", "starting_structure": "a measured one from the Crystallography Open Database"}, "values": {"electron_mass_mₑ": 4.4, "electron_masses_by_direction_mₑ": {"at 4° from the normal to the bc plane": 2.0, "at 4° from c": 6.2, "along b": 37}, "electron_density_of_states_mass_mₑ": 6.5, "effective_density_of_conduction_states_at_300_K_per_cm3": 4.1e+20, "conduction_bottom_at": "near k = (0.56, 0.17, −0.56)", "distance_to_the_next_conduction_band_eV": 0.4, "hole_mass_mₑ": 4.1, "hole_masses_by_direction_mₑ": {"at 7° from the normal to the bc plane": 1.6, "along b": 17, "at 7° from c": 25}, "hole_density_of_states_mass_mₑ": 5.0, "effective_density_of_valence_states_at_300_K_per_cm3": 2.8e+20, "valence_top_at": "zone-boundary point k = (0, 1, 0)", "distance_to_the_next_valence_band_eV": 0.39}, "ground_state": {"method": "r²SCAN+rVV10", "program": "dft", "energy_above_hull_meV_per_atom": 171, "magnetic_order": "none"}, "notes_on_the_results": {"on_the_method": {"known_error": "We have no test on bands as narrow as its electrons' and holes', whose masses depend strongly on the functional, and whose real carriers often hop as small polarons."}}, "run_times": {"this_property": ["r²SCAN+rVV10 single point with band energies, 6 runs (30 atoms, 36 k-points): from 7 s (bands at 1 k-point) to 26 s (bands at 320 k-points) on 16 vCPUs (AMD EPYC), summing to 1.7 min.", "BoltzTraP2, band interpolation and Boltzmann transport (30 atoms, 4 bands, 420 irreducible k-points): 4 s on 4 vCPUs (AMD EPYC).", "Together these used 28 vCPU-minutes."]}}